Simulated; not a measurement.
{"series": "on bare Al(111): MCl₅ dissociates at its bond to Cl", "what_changes": "the central atom M", "about": "These values are gathered from the members' own records, and the series may have further members that aren't given here. A pair of members is compared in the methods that have both. The methods disagree on it if two put it in opposite orders, each by more than any stated margin, and it's otherwise too close to tell if one is within that margin. Signs are counted likewise. A percentage is null where the mean size is within the margin. Agreement between methods doesn't show that they're right.", "quantities": [{"quantity": "the barrier from the lowest earlier minimum on the surface to the saddle, in eV", "methods_and_checks": ["Plane-wave PAW DFT on slabs in the DFT code, with no zero-point terms. A learned potential proposed the structures, r²SCAN+rVV10 converged them, and any other method is a single point on those. This sort of step missed our check against measurements. Against 10 barriers from the gas to the dissociation of H₂, CH₄ and NH₃ on elemental metals, derived from experiments, r²SCAN+rVV10 was off by 0.34 eV on average (55% of their mean size), and too low in 9. Of 24 differences over 0.3 eV between those cases, r²SCAN+rVV10 had the right sign in 24, and was off by 0.26 eV (35%) on average. Most of the references are for a rigid face, where ours relaxes. That of H₂ on Ru is on the way in from the gas, where ours is a later saddle. No precursor was checked. RPBE has no dispersion term, so can put a state that dispersion binds, as it does a large adsorbed molecule, far too high. The methods' agreement is therefore also counted without it."], "members": [{"member": "Mo", "r²SCAN+rVV10": 0.18, "rev-vdW-DF2": 0.06, "RPBE": 0.03}, {"member": "Ta", "r²SCAN+rVV10": 0.09, "rev-vdW-DF2": 0.12, "RPBE": 0.04}, {"member": "W", "r²SCAN+rVV10": 0.15, "rev-vdW-DF2": 0.2, "RPBE": 0.09}], "agreement": {"margin": 0.03, "all methods but RPBE": {"on_each_member's_sign": {"agree": 3, "disagree": 0}, "on_each_pair's_order": {"agree": 1, "disagree": 1, "too_close_to_tell": 1}}, "all methods": {"on_each_member's_sign": {"agree": 2, "disagree": 0, "too_close_to_tell": 1}, "on_each_pair's_order": {"agree": 1, "disagree": 1, "too_close_to_tell": 1}}, "rev-vdW-DF2 against r²SCAN+rVV10": {"on_each_member's_sign": {"agree": 3, "disagree": 0}, "on_each_pair's_order": {"agree": 1, "disagree": 1, "too_close_to_tell": 1}, "mean_difference": -0.0133, "mean_absolute_difference_as_percent_of_the_mean_size": 47.6, "mean_absolute_difference_in_changes_between_members_as_percent_of_their_mean_size": 188.9}, "RPBE against r²SCAN+rVV10": {"on_each_member's_sign": {"agree": 2, "disagree": 0, "too_close_to_tell": 1}, "on_each_pair's_order": {"agree": 1, "disagree": 0, "too_close_to_tell": 2}, "mean_difference": -0.0867, "mean_absolute_difference_as_percent_of_the_mean_size": 61.9, "mean_absolute_difference_in_changes_between_members_as_percent_of_their_mean_size": 111.1}}}, {"quantity": "the largest rise on the whole way from the reactants to the products, any desorption included, in eV", "methods_and_checks": ["Plane-wave PAW DFT on slabs in the DFT code, with no zero-point terms. A learned potential proposed the structures, r²SCAN+rVV10 converged them, and any other method is a single point on those. This sort of step missed our check against measurements. Against 10 barriers from the gas to the dissociation of H₂, CH₄ and NH₃ on elemental metals, derived from experiments, r²SCAN+rVV10 was off by 0.34 eV on average (55% of their mean size), and too low in 9. Of 24 differences over 0.3 eV between those cases, r²SCAN+rVV10 had the right sign in 24, and was off by 0.26 eV (35%) on average. Most of the references are for a rigid face, where ours relaxes. That of H₂ on Ru is on the way in from the gas, where ours is a later saddle. No precursor was checked. RPBE has no dispersion term, so can put a state that dispersion binds, as it does a large adsorbed molecule, far too high. The methods' agreement is therefore also counted without it."], "members": [{"member": "Mo", "r²SCAN+rVV10": 0.18, "rev-vdW-DF2": 0.06, "RPBE": 0.03}, {"member": "Ta", "r²SCAN+rVV10": 0.09, "rev-vdW-DF2": 0.12, "RPBE": 0.15}, {"member": "W", "r²SCAN+rVV10": 0.15, "rev-vdW-DF2": 0.2, "RPBE": 0.09}], "agreement": {"margin": 0.03, "all methods but RPBE": {"on_each_member's_sign": {"agree": 3, "disagree": 0}, "on_each_pair's_order": {"agree": 1, "disagree": 1, "too_close_to_tell": 1}}, "all methods": {"on_each_member's_sign": {"agree": 2, "disagree": 0, "too_close_to_tell": 1}, "on_each_pair's_order": {"agree": 0, "disagree": 2, "too_close_to_tell": 1}}, "rev-vdW-DF2 against r²SCAN+rVV10": {"on_each_member's_sign": {"agree": 3, "disagree": 0}, "on_each_pair's_order": {"agree": 1, "disagree": 1, "too_close_to_tell": 1}, "mean_difference": -0.0133, "mean_absolute_difference_as_percent_of_the_mean_size": 47.6, "mean_absolute_difference_in_changes_between_members_as_percent_of_their_mean_size": 188.9}, "RPBE against r²SCAN+rVV10": {"on_each_member's_sign": {"agree": 2, "disagree": 0, "too_close_to_tell": 1}, "on_each_pair's_order": {"agree": 0, "disagree": 2, "too_close_to_tell": 1}, "mean_difference": -0.05, "mean_absolute_difference_as_percent_of_the_mean_size": 64.3, "mean_absolute_difference_in_changes_between_members_as_percent_of_their_mean_size": 233.3}}}, {"quantity": "the saddle's energy from the gas, in eV", "methods_and_checks": ["Plane-wave PAW DFT on slabs in the DFT code, with no zero-point terms. A learned potential proposed the structures, r²SCAN+rVV10 converged them, and any other method is a single point on those. This sort of step missed our check against measurements. Against 10 barriers from the gas to the dissociation of H₂, CH₄ and NH₃ on elemental metals, derived from experiments, r²SCAN+rVV10 was off by 0.34 eV on average (55% of their mean size), and too low in 9. Of 24 differences over 0.3 eV between those cases, r²SCAN+rVV10 had the right sign in 24, and was off by 0.26 eV (35%) on average. Most of the references are for a rigid face, where ours relaxes. That of H₂ on Ru is on the way in from the gas, where ours is a later saddle. No precursor was checked. RPBE has no dispersion term, so can put a state that dispersion binds, as it does a large adsorbed molecule, far too high. The methods' agreement is therefore also counted without it."], "members": [{"member": "Mo", "r²SCAN+rVV10": -3.64, "rev-vdW-DF2": -3.39, "RPBE": -2.05}, {"member": "Ta", "r²SCAN+rVV10": -1.21, "rev-vdW-DF2": -1.27, "RPBE": 0.15}, {"member": "W", "r²SCAN+rVV10": -2.75, "rev-vdW-DF2": -2.67, "RPBE": -1.24}], "agreement": {"margin": 0.03, "all methods but RPBE": {"on_each_member's_sign": {"agree": 3, "disagree": 0}, "on_each_pair's_order": {"agree": 3, "disagree": 0}}, "all methods": {"on_each_member's_sign": {"agree": 2, "disagree": 1}, "on_each_pair's_order": {"agree": 3, "disagree": 0}}, "rev-vdW-DF2 against r²SCAN+rVV10": {"on_each_member's_sign": {"agree": 3, "disagree": 0}, "on_each_pair's_order": {"agree": 3, "disagree": 0}, "mean_difference": 0.09, "mean_absolute_difference_as_percent_of_the_mean_size": 5.1, "mean_absolute_difference_in_changes_between_members_as_percent_of_their_mean_size": 12.8}, "RPBE against r²SCAN+rVV10": {"on_each_member's_sign": {"agree": 2, "disagree": 1}, "on_each_pair's_order": {"agree": 3, "disagree": 0}, "mean_difference": 1.49, "mean_absolute_difference_as_percent_of_the_mean_size": 58.7, "mean_absolute_difference_in_changes_between_members_as_percent_of_their_mean_size": 9.5}}}, {"quantity": "the adsorption energy, in eV", "methods_and_checks": ["Plane-wave PAW DFT on slabs in the DFT code, with no zero-point terms. A learned potential proposed the structures, r²SCAN+rVV10 converged them, and any other method is a single point on those. This sort of step missed our check against measurements. Against 10 barriers from the gas to the dissociation of H₂, CH₄ and NH₃ on elemental metals, derived from experiments, r²SCAN+rVV10 was off by 0.34 eV on average (55% of their mean size), and too low in 9. Of 24 differences over 0.3 eV between those cases, r²SCAN+rVV10 had the right sign in 24, and was off by 0.26 eV (35%) on average. Most of the references are for a rigid face, where ours relaxes. That of H₂ on Ru is on the way in from the gas, where ours is a later saddle. No precursor was checked. RPBE has no dispersion term, so can put a state that dispersion binds, as it does a large adsorbed molecule, far too high. The methods' agreement is therefore also counted without it."], "members": [{"member": "Mo", "r²SCAN+rVV10": -3.82, "rev-vdW-DF2": -3.45, "RPBE": -2.08}, {"member": "Ta", "r²SCAN+rVV10": -1.3, "rev-vdW-DF2": -1.39, "RPBE": 0.11}, {"member": "W", "r²SCAN+rVV10": -2.9, "rev-vdW-DF2": -2.87, "RPBE": -1.33}], "agreement": {"margin": 0.03, "all methods but RPBE": {"on_each_member's_sign": {"agree": 3, "disagree": 0}, "on_each_pair's_order": {"agree": 3, "disagree": 0}}, "all methods": {"on_each_member's_sign": {"agree": 2, "disagree": 1}, "on_each_pair's_order": {"agree": 3, "disagree": 0}}, "rev-vdW-DF2 against r²SCAN+rVV10": {"on_each_member's_sign": {"agree": 3, "disagree": 0}, "on_each_pair's_order": {"agree": 3, "disagree": 0}, "mean_difference": 0.103, "mean_absolute_difference_as_percent_of_the_mean_size": 6.1, "mean_absolute_difference_in_changes_between_members_as_percent_of_their_mean_size": 18.3}, "RPBE against r²SCAN+rVV10": {"on_each_member's_sign": {"agree": 2, "disagree": 1}, "on_each_pair's_order": {"agree": 3, "disagree": 0}, "mean_difference": 1.57, "mean_absolute_difference_as_percent_of_the_mean_size": 58.9, "mean_absolute_difference_in_changes_between_members_as_percent_of_their_mean_size": 13.1}}}, {"quantity": "the reaction energy, in eV", "methods_and_checks": ["Plane-wave PAW DFT on slabs in the DFT code, with no zero-point terms. A learned potential proposed the structures, r²SCAN+rVV10 converged them, and any other method is a single point on those. This sort of step missed our check against measurements. Against 10 barriers from the gas to the dissociation of H₂, CH₄ and NH₃ on elemental metals, derived from experiments, r²SCAN+rVV10 was off by 0.34 eV on average (55% of their mean size), and too low in 9. Of 24 differences over 0.3 eV between those cases, r²SCAN+rVV10 had the right sign in 24, and was off by 0.26 eV (35%) on average. Most of the references are for a rigid face, where ours relaxes. That of H₂ on Ru is on the way in from the gas, where ours is a later saddle. No precursor was checked. RPBE has no dispersion term, so can put a state that dispersion binds, as it does a large adsorbed molecule, far too high. The methods' agreement is therefore also counted without it."], "members": [{"member": "Mo", "r²SCAN+rVV10": -4.26, "rev-vdW-DF2": -4.17, "RPBE": -2.68}, {"member": "Ta", "r²SCAN+rVV10": -1.85, "rev-vdW-DF2": -1.9, "RPBE": -0.5}, {"member": "W", "r²SCAN+rVV10": -3.37, "rev-vdW-DF2": -3.42, "RPBE": -1.89}], "agreement": {"margin": 0.03, "all methods but RPBE": {"on_each_member's_sign": {"agree": 3, "disagree": 0}, "on_each_pair's_order": {"agree": 3, "disagree": 0}}, "all methods": {"on_each_member's_sign": {"agree": 3, "disagree": 0}, "on_each_pair's_order": {"agree": 3, "disagree": 0}}, "rev-vdW-DF2 against r²SCAN+rVV10": {"on_each_member's_sign": {"agree": 3, "disagree": 0}, "on_each_pair's_order": {"agree": 3, "disagree": 0}, "mean_difference": -0.00333, "mean_absolute_difference_as_percent_of_the_mean_size": 2.0, "mean_absolute_difference_in_changes_between_members_as_percent_of_their_mean_size": 5.8}, "RPBE against r²SCAN+rVV10": {"on_each_member's_sign": {"agree": 3, "disagree": 0}, "on_each_pair's_order": {"agree": 3, "disagree": 0}, "mean_difference": 1.47, "mean_absolute_difference_as_percent_of_the_mean_size": 46.5, "mean_absolute_difference_in_changes_between_members_as_percent_of_their_mean_size": 9.5}}}]}